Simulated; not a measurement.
{"formula": "KInS2", "space_group": "C2/c", "property": "an insulator's quasiparticle gap, with spin–orbit coupling", "method": {"name": "G₀W₀ with spin–orbit coupling, starting from the crystal as relaxed in r²SCAN+rVV10", "program": "dft", "run_in": "G₀W₀ with spin–orbit coupling", "as_run": ["G₀W₀ from r²SCAN, by the DFT code, on the structure that r²SCAN+rVV10 relaxed in the DFT code, with the screening's full dependence on frequency and without phonons. Each band edge is then moved as spin–orbit coupling moves it in r²SCAN."], "by_quantity": ["band gap, least direct gap: G₀W₀ from r²SCAN, plus r²SCAN's shift by spin–orbit coupling"], "in_general": "One step of many-body perturbation theory corrects the band edges, usually r²SCAN's. With elements beyond Ni, each then moves as spin–orbit coupling moves it in r²SCAN. Excitons and phonons are left out. On 23 heavy-atom crystals it missed measured gaps by 0.2 eV on average and 0.9 at worst, mostly too wide. Beyond those, CsF's was 0.8 too narrow. Copper's filled d levels make gaps about 1 eV too narrow, probably partly because our basis is incomplete. The DFT code calculates the quasiparticle levels, and r²SCAN's with and without the coupling. Our own scripts extrapolate the first in plane waves and k-points, interpolate them onto the crystal's denser bands, and add the coupling's effect.", "caveats": ["No parameter was fitted to measurement, but r²SCAN is G₀W₀'s usual start here because it came nearest to measured gaps in tests, which may have included this crystal."]}, "notes": ["G₀W₀ from r²SCAN, by the DFT code, on the structure that r²SCAN+rVV10 relaxed in the DFT code, with the screening's full dependence on frequency and without phonons. Each band edge is then moved as spin–orbit coupling moves it in r²SCAN."], "structure": {"cell": {"a": 10.991, "b": 10.99, "c": 14.999, "beta": 101.72}, "sites": [["K", "8f", 0.0412, 0.1966, 0.3819], ["K", "8f", 0.2089, 0.4506, 0.1195], ["In", "8f", 0.0992, 0.1827, 0.6549], ["In", "8f", 0.1497, 0.4309, 0.8479], ["S", "4e", 0, 0.4336, 0.25], ["S", "4e", 0, 0.9536, 0.25], ["S", "8f", 0.0443, 0.3146, 0.9494], ["S", "8f", 0.2008, 0.0627, 0.5522], ["S", "8f", 0.2387, 0.1959, 0.2447]], "relaxed_in": "r²SCAN+rVV10", "starting_structure": "a measured one from the Crystallography Open Database"}, "values": {"band_gap_by_G₀W₀_plus_r²SCAN's_shift_by_spin–orbit_coupling_in_eV": 3.9, "least_direct_gap_by_G₀W₀_plus_r²SCAN's_shift_by_spin–orbit_coupling_in_eV": 3.9, "excess_of_the_least_direct_gap_over_the_band_gap_by_G₀W₀_plus_r²SCAN's_shift_by_spin–orbit_coupling_in_eV": 0}, "notes_on_the_results": {"notes": ["Band gap in G₀W₀, with spin–orbit coupling: 3.90 eV, direct, at Γ. Other k-points, in another valley or along a flat band, lie so near an edge in energy that whether the gap is direct is too close to tell. Without the coupling the band gap is 3.91 eV. The steps and the error that follow are of that gap.", "In r²SCAN without rVV10, G₀W₀'s two edge states lie 2.71 eV apart. With bare exact exchange in place of r²SCAN's exchange and correlation they would lie 9.3 eV apart, so screening takes back 5.4 eV. The quasiparticles' weights Z are 0.77 at the top and 0.81 at the bottom.", "Convergence: 9 k-points, with the screening and the empty bands cut off at 100 eV, give an unconverged 3.83 eV. Extrapolating the mesh, from 4 and 9 points, changes that by +0.01 eV. Extrapolating the basis, by runs with harder PAW files and cutoffs of up to 260 eV on a coarser mesh, and by a remainder that is fitted to higher cutoffs in small cells, changes it by +0.08 eV. The numerical error is about ±0.05 eV, mostly from the basis."], "on_the_method": {"caveats": ["The numerical error is about ±0.05 eV, mostly from the basis."], "uncertainty_of_the_calculation": {"band gap": "0.05 eV"}}}, "run_times": {"this_calculation": ["G₀W₀@r²SCAN quasiparticle energies with their ground state, 2 runs (32 atoms): 33 s (1 k-point, 2,335 bands, 105 eV screening cutoff) and 60 s (4 k-points, 2,150 bands, 100 eV screening cutoff) on 16 vCPUs.", "G₀W₀@r²SCAN quasiparticle energies with their ground state, 3 runs (32 atoms): from 33 s (1 k-point, 4,437 bands, 165 eV screening cutoff) to 3.1 min (1 k-point, 8,612 bands, 260 eV screening cutoff) on 60 vCPUs (AMD EPYC), summing to 4.8 min.", "G₀W₀@r²SCAN quasiparticle energies with their ground state (32 atoms, 1 k-point, 2,150 bands, 100 eV screening cutoff): 65 s on 4 vCPUs (Intel Xeon).", "r²SCAN+rVV10 single point with band energies (32 atoms, 16 k-points, bands at 3 k-points): 7 s on 16 vCPUs (AMD EPYC).", "r²SCAN single point (32 atoms, 16 k-points): 29 s on 4 vCPUs (Intel Xeon).", "r²SCAN single point (32 atoms, 48 k-points): 11 s on 16 vCPUs (AMD EPYC).", "r²SCAN single point with band energies, 2 runs (32 atoms, 16 k-points): 7 s (bands at 5 k-points) and 29 s (bands at 51 k-points) on 16 vCPUs.", "r²SCAN+SOC single point with band energies (32 atoms, 16 k-points, with a search for the band edges over many further k-points): 32 s on 16 vCPUs (AMD EPYC).", "Together these used 5.7 vCPU-hours."]}}